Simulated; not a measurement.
{"formula": "Fe2TiSi", "space_group": "Fm-3m", "property": "dielectric response", "method": {"name": "r²SCAN perturbation theory, at 0 K", "program": "dft", "known_error": "In our tests against measurements, in r²SCAN, electronic permittivities over 5, in transition metals' compounds, were typically 16% too high (12 crystals), and static ones over 40 were from 6 to 130% too high, the largest worst (8, mostly measured at room temperature)."}, "notes": ["In our tests on crystals that have gaps under 1.5 eV and no Pb or Bi, the electronic permittivity was up to 40% off.", "The indices and the reflectance, at normal incidence, hold well below the gap and above the vibrations, and the polarisability is by Clausius and Mossotti's relation.", "The listed frequencies are harmonic, at Γ and transverse, with each degenerate set given once. Stability away from Γ wasn't calculated.", "The remaining notes are on the crystal's structure and ground state.", "In an intermetallic compound, boride, carbide or silicide of a transition metal, the gap in r²SCAN can be too wide as well as too narrow."], "caution": "Some of these results are doubtful; see the notes after them.", "values": {"static_permittivity": 49.1, "electronic_permittivity": 25.5, "ionic_permittivity": 23.7, "refractive_index": 5.05, "principal_refractive_indices": [5.049, 5.049, 5.049], "birefringence": 0.0, "reflectance_below_the_gap": 0.448, "electronic_polarisability_Å3_per_formula_unit": 9.56, "static_permittivity_tensor": [[49.1, 0, 0], [0, 49.1, 0], [0, 0, 49.1]], "electronic_permittivity_tensor": [[25.5, 0, 0], [0, 25.5, 0], [0, 0, 25.5]], "born_charges_e": [{"site": "Fe", "mean": -4.95}, {"site": "Ti", "mean": 5.69}, {"site": "Si", "mean": 4.21}], "infrared_active_frequencies_cm-1": [314, 354], "permittivity_that_each_adds": [21.2, 2.47], "other_optical_frequencies_cm-1": [329], "highest_polar_longitudinal_frequency_cm-1": 443}, "structure": {"cell": {"a": 5.644}, "sites": [["Fe", "8c", 0.25, 0.25, 0.25], ["Ti", "4a", 0, 0, 0], ["Si", "4b", 0.5, 0.5, 0.5]], "relaxed_in": "r²SCAN", "starting_structure": "a calculated one from the Materials Cloud three-dimensional crystals database, as copied in the data set Massive Atomic Diversity"}, "ground_state": {"method": "r²SCAN", "program": "dft", "energy_above_hull_meV_per_atom": 0, "magnetic_order": "none"}, "notes_on_the_results": {"notes": ["The k-mesh may be coarse for the vibrations. It wasn't refined further, since a small error in their forces would change the static permittivity by under 4%.", "The least direct gap is only 0.84 eV in r²SCAN, whose gaps are usually too narrow, so the electronic permittivity and the figures that follow from it may be too large. In our tests r²SCAN's ε∞ was 7% above measurement in GaAs, but 29% in Cu₂O, whose band edge has d states.", "Of the 23.7 that the ions add to the mean permittivity, 21.2 comes from the vibration at 314 cm⁻¹ (kinetic energy 57% Ti and 37% Fe) and 2.47 from that at 354 cm⁻¹ (80% Si and 17% Ti). The polar vibrations' mean frequency, weighted by what each adds and taken over inverse squares, is 317 cm⁻¹.", "The lowest optical vibration's kinetic energy is 57% Ti and 37% Fe, and the highest one's 80% Si and 17% Ti.", "The structure's symmetry forbids piezoelectricity."]}, "run_times": {"this_property": ["r²SCAN DFPT Γ-point phonons, permittivity and Born charges with their ground state (4 atoms, 8×8×8 k-mesh, 8×8×8 k-mesh for the density and further k-points of its own for the field's response): 17 s on 4 vCPUs (AMD EPYC)."]}}